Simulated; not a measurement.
{"series": "Ions by the loss of NHtBu from MCl2(NHtBu), in the gas", "what_changes": "the central atom, M", "about": "These values are gathered from the members' own records, and the series may have further members that aren't given here. A pair of members is compared in the methods that have both. The methods disagree on it if two put it in opposite orders, each by more than any stated margin, and it's otherwise too close to tell if one is within that margin. Signs are counted likewise. A percentage is null where the mean size is within the margin. Agreement between methods doesn't show that they're right.", "quantities": [{"quantity": "the threshold at 0 K of dissociative attachment, with the electron on what is lost, in eV", "methods_and_checks": ["A threshold is the least energy that an electron has to bring for the parts at rest, with no barrier or resonance calculated, and a negative one means that the step gives out energy. Single points in PySCF, in a triple-zeta basis with diffuse functions (quadruple zeta for CCSD(T)), on ωB97X-D3(BJ) structures, with a shared spin–orbit shift and, unless the value is vertical, zero-point energy. A member may never have been made. Each ion has the lowest form that any start reached. Other isomers weren't searched for, and may lie lower. Thresholds of attachment aren't checked against measurements."], "members": [{"member": "e⁻ + ScCl2(NHtBu) → ScCl2 + NHtBu⁻", "note": "ωB97M-V is 0.41 eV from CCSD(T) for this value, so the main value is unsure.", "ωB97M-V": 3.39, "PBE0-D3(BJ)": 3.56, "r²SCAN-D4": 3.49, "B2GP-PLYP-D3(BJ)": 3.68, "CCSD(T)": 3.8}, {"member": "e⁻ + YCl2(NHtBu) → YCl2 + NHtBu⁻", "ωB97M-V": 3.41, "PBE0-D3(BJ)": 3.38, "r²SCAN-D4": 3.31, "B2GP-PLYP-D3(BJ)": 3.38, "CCSD(T)": 3.38}, {"member": "e⁻ + LaCl2(NHtBu) → LaCl2 + NHtBu⁻", "note": "LaCl2(NHtBu) has 1 further La–C contact at a bonding distance (3.23 Å).", "ωB97M-V": 3.36, "PBE0-D3(BJ)": 3.27, "r²SCAN-D4": 3.14, "B2GP-PLYP-D3(BJ)": 3.29, "CCSD(T)": 3.27}, {"member": "e⁻ + BCl2(NHtBu) → BCl2 + NHtBu⁻", "ωB97M-V": 4.91, "PBE0-D3(BJ)": 4.8, "r²SCAN-D4": 4.54, "B2GP-PLYP-D3(BJ)": 4.82, "CCSD(T)": 4.76}, {"member": "e⁻ + AlCl2(NHtBu) → AlCl2 + NHtBu⁻", "ωB97M-V": 3.63, "PBE0-D3(BJ)": 3.48, "r²SCAN-D4": 3.38, "B2GP-PLYP-D3(BJ)": 3.58, "CCSD(T)": 3.54}, {"member": "e⁻ + GaCl2(NHtBu) → GaCl2 + NHtBu⁻", "ωB97M-V": 2.71, "PBE0-D3(BJ)": 2.71, "r²SCAN-D4": 2.58, "B2GP-PLYP-D3(BJ)": 2.81}, {"member": "e⁻ + InCl2(NHtBu) → InCl2 + NHtBu⁻", "ωB97M-V": 2.02, "PBE0-D3(BJ)": 1.97, "r²SCAN-D4": 1.84, "B2GP-PLYP-D3(BJ)": 2.04}, {"member": "e⁻ + SiCl2(NHtBu) → SiCl2 + NHtBu⁻", "ωB97M-V": 1.68, "PBE0-D3(BJ)": 2.03, "r²SCAN-D4": 2.01, "B2GP-PLYP-D3(BJ)": 1.9, "CCSD(T)": 1.74}, {"member": "e⁻ + PCl2(NHtBu) → PCl2 + NHtBu⁻", "ωB97M-V": 2.62, "PBE0-D3(BJ)": 2.57, "r²SCAN-D4": 2.39, "B2GP-PLYP-D3(BJ)": 2.56, "CCSD(T)": 2.52}, {"member": "e⁻ + AsCl2(NHtBu) → AsCl2 + NHtBu⁻", "ωB97M-V": 2.08, "PBE0-D3(BJ)": 2.13, "r²SCAN-D4": 1.98, "B2GP-PLYP-D3(BJ)": 2.13, "CCSD(T)": 2.07}, {"member": "e⁻ + SbCl2(NHtBu) → SbCl2 + NHtBu⁻", "ωB97M-V": 1.96, "PBE0-D3(BJ)": 2.01, "r²SCAN-D4": 1.88, "B2GP-PLYP-D3(BJ)": 2.02, "CCSD(T)": 1.95}], "agreement": {"margin": 0.05, "all methods": {"on_each_member's_sign": {"agree": 11, "disagree": 0}, "on_each_pair's_order": {"agree": 47, "disagree": 3, "too_close_to_tell": 5}}, "PBE0-D3(BJ) against ωB97M-V": {"on_each_member's_sign": {"agree": 11, "disagree": 0}, "on_each_pair's_order": {"agree": 48, "disagree": 2, "too_close_to_tell": 5}, "mean_difference": 0.0127, "mean_absolute_difference_as_percent_of_the_mean_size": 3.5, "mean_absolute_difference_in_changes_between_members_as_percent_of_their_mean_size": 14.1}, "r²SCAN-D4 against ωB97M-V": {"on_each_member's_sign": {"agree": 11, "disagree": 0}, "on_each_pair's_order": {"agree": 47, "disagree": 3, "too_close_to_tell": 5}, "mean_difference": -0.112, "mean_absolute_difference_as_percent_of_the_mean_size": 6.6, "mean_absolute_difference_in_changes_between_members_as_percent_of_their_mean_size": 18.7}, "B2GP-PLYP-D3(BJ) against ωB97M-V": {"on_each_member's_sign": {"agree": 11, "disagree": 0}, "on_each_pair's_order": {"agree": 50, "disagree": 1, "too_close_to_tell": 4}, "mean_difference": 0.04, "mean_absolute_difference_as_percent_of_the_mean_size": 3.3, "mean_absolute_difference_in_changes_between_members_as_percent_of_their_mean_size": 12.6}, "CCSD(T) against ωB97M-V": {"on_each_member's_sign": {"agree": 9, "disagree": 0}, "on_each_pair's_order": {"agree": 32, "disagree": 1, "too_close_to_tell": 3}, "mean_difference": -0.00111, "mean_absolute_difference_as_percent_of_the_mean_size": 3.5, "mean_absolute_difference_in_changes_between_members_as_percent_of_their_mean_size": 13.9}}}, {"quantity": "the threshold at 0 K of dissociative ionisation, in eV", "methods_and_checks": ["A threshold is the least energy that an electron has to bring for the parts at rest, with no barrier or resonance calculated, and a negative one means that the step gives out energy. Single points in PySCF, in a triple-zeta basis with diffuse functions (quadruple zeta for CCSD(T)), on ωB97X-D3(BJ) structures, with a shared spin–orbit shift and, unless the value is vertical, zero-point energy. A member may never have been made. Each ion has the lowest form that any start reached. Other isomers weren't searched for, and may lie lower. The check that follows covers only the members that are marked as within it. On 16 measured thresholds of dissociative ionisation (of halomethanes, three hydrides and three carbonyls), ωB97M-V is off by a mean of 0.25 eV (2.1%), which passes the limit of 3% that was set beforehand, as do its trends."], "members": [{"member": "e⁻ + ScCl2(NHtBu) → ScCl2⁺ + NHtBu + 2 e⁻", "ωB97M-V": 11.3, "PBE0-D3(BJ)": 11.18, "r²SCAN-D4": 11.06, "B2GP-PLYP-D3(BJ)": 11.42, "CCSD(T)": 11.53}, {"member": "e⁻ + YCl2(NHtBu) → YCl2⁺ + NHtBu + 2 e⁻", "ωB97M-V": 10.71, "PBE0-D3(BJ)": 10.56, "r²SCAN-D4": 10.46, "B2GP-PLYP-D3(BJ)": 10.74, "CCSD(T)": 10.83}, {"member": "e⁻ + LaCl2(NHtBu) → LaCl2⁺ + NHtBu + 2 e⁻", "note": "LaCl2(NHtBu) has 1 further La–C contact at a bonding distance (3.23 Å).", "ωB97M-V": 9.95, "PBE0-D3(BJ)": 9.81, "r²SCAN-D4": 9.7, "B2GP-PLYP-D3(BJ)": 9.97, "CCSD(T)": 10.02}, {"member": "e⁻ + BCl2(NHtBu) → BCl2⁺ + NHtBu + 2 e⁻", "ωB97M-V": 12.85, "PBE0-D3(BJ)": 12.85, "r²SCAN-D4": 12.66, "B2GP-PLYP-D3(BJ)": 12.84, "CCSD(T)": 12.92}, {"member": "e⁻ + AlCl2(NHtBu) → AlCl2⁺ + NHtBu + 2 e⁻", "ωB97M-V": 12.1, "PBE0-D3(BJ)": 12.02, "r²SCAN-D4": 11.97, "B2GP-PLYP-D3(BJ)": 12.12, "CCSD(T)": 12.18}, {"member": "e⁻ + GaCl2(NHtBu) → GaCl2⁺ + NHtBu + 2 e⁻", "ωB97M-V": 11.58, "PBE0-D3(BJ)": 11.49, "r²SCAN-D4": 11.48, "B2GP-PLYP-D3(BJ)": 11.65}, {"member": "e⁻ + InCl2(NHtBu) → InCl2⁺ + NHtBu + 2 e⁻", "ωB97M-V": 10.84, "PBE0-D3(BJ)": 10.72, "r²SCAN-D4": 10.71, "B2GP-PLYP-D3(BJ)": 10.9}, {"member": "e⁻ + SiCl2(NHtBu) → SiCl2⁺ + NHtBu + 2 e⁻", "ωB97M-V": 12.04, "PBE0-D3(BJ)": 12.09, "r²SCAN-D4": 11.97, "B2GP-PLYP-D3(BJ)": 12.12, "CCSD(T)": 12.18}, {"member": "e⁻ + PCl2(NHtBu) → PCl2⁺ + NHtBu + 2 e⁻", "ωB97M-V": 11.85, "PBE0-D3(BJ)": 11.88, "r²SCAN-D4": 11.72, "B2GP-PLYP-D3(BJ)": 11.89, "CCSD(T)": 11.92}, {"member": "e⁻ + AsCl2(NHtBu) → AsCl2⁺ + NHtBu + 2 e⁻", "ωB97M-V": 11.42, "PBE0-D3(BJ)": 11.4, "r²SCAN-D4": 11.28, "B2GP-PLYP-D3(BJ)": 11.46, "CCSD(T)": 11.49}, {"member": "e⁻ + SbCl2(NHtBu) → SbCl2⁺ + NHtBu + 2 e⁻", "ωB97M-V": 11.03, "PBE0-D3(BJ)": 10.95, "r²SCAN-D4": 10.84, "B2GP-PLYP-D3(BJ)": 11.02, "CCSD(T)": 11.04}], "agreement": {"margin": 0.05, "all methods": {"on_each_member's_sign": {"agree": 11, "disagree": 0}, "on_each_pair's_order": {"agree": 53, "disagree": 1, "too_close_to_tell": 1}}, "PBE0-D3(BJ) against ωB97M-V": {"on_each_member's_sign": {"agree": 11, "disagree": 0}, "on_each_pair's_order": {"agree": 54, "disagree": 1}, "mean_difference": -0.0655, "mean_absolute_difference_as_percent_of_the_mean_size": 0.7, "mean_absolute_difference_in_changes_between_members_as_percent_of_their_mean_size": 8.8}, "r²SCAN-D4 against ωB97M-V": {"on_each_member's_sign": {"agree": 11, "disagree": 0}, "on_each_pair's_order": {"agree": 54, "disagree": 0, "too_close_to_tell": 1}, "mean_difference": -0.165, "mean_absolute_difference_as_percent_of_the_mean_size": 1.4, "mean_absolute_difference_in_changes_between_members_as_percent_of_their_mean_size": 7.9}, "B2GP-PLYP-D3(BJ) against ωB97M-V": {"on_each_member's_sign": {"agree": 11, "disagree": 0}, "on_each_pair's_order": {"agree": 53, "disagree": 0, "too_close_to_tell": 2}, "mean_difference": 0.0418, "mean_absolute_difference_as_percent_of_the_mean_size": 0.4, "mean_absolute_difference_in_changes_between_members_as_percent_of_their_mean_size": 4.9}, "CCSD(T) against ωB97M-V": {"on_each_member's_sign": {"agree": 9, "disagree": 0}, "on_each_pair's_order": {"agree": 34, "disagree": 0, "too_close_to_tell": 2}, "mean_difference": 0.0956, "mean_absolute_difference_as_percent_of_the_mean_size": 0.8, "mean_absolute_difference_in_changes_between_members_as_percent_of_their_mean_size": 6.5}}}, {"quantity": "the threshold at 0 K of dissociative attachment, with the electron on what remains, in eV", "methods_and_checks": ["A threshold is the least energy that an electron has to bring for the parts at rest, with no barrier or resonance calculated, and a negative one means that the step gives out energy. Single points in PySCF, in a triple-zeta basis with diffuse functions (quadruple zeta for CCSD(T)), on ωB97X-D3(BJ) structures, with a shared spin–orbit shift and, unless the value is vertical, zero-point energy. A member may never have been made. Each ion has the lowest form that any start reached. Other isomers weren't searched for, and may lie lower. Thresholds of attachment aren't checked against measurements."], "members": [{"member": "e⁻ + ScCl2(NHtBu) → ScCl2⁻ + NHtBu", "note": "In the reference determinant of CCSD(T), ScCl2⁻ is a mixture of spins (⟨S²⟩ is 0.34, against 0.00 for a pure singlet), which makes CCSD(T) less sure.", "ωB97M-V": 2.56, "PBE0-D3(BJ)": 2.67, "r²SCAN-D4": 2.68, "B2GP-PLYP-D3(BJ)": 2.78, "CCSD(T)": 2.85}, {"member": "e⁻ + YCl2(NHtBu) → YCl2⁻ + NHtBu", "ωB97M-V": 2.56, "PBE0-D3(BJ)": 2.63, "r²SCAN-D4": 2.75, "B2GP-PLYP-D3(BJ)": 2.58, "CCSD(T)": 2.55}, {"member": "e⁻ + LaCl2(NHtBu) → LaCl2⁻ + NHtBu", "note": "LaCl2(NHtBu) has 1 further La–C contact at a bonding distance (3.23 Å).", "ωB97M-V": 2.81, "PBE0-D3(BJ)": 2.76, "r²SCAN-D4": 2.58, "B2GP-PLYP-D3(BJ)": 2.75, "CCSD(T)": 2.63}, {"member": "e⁻ + BCl2(NHtBu) → BCl2⁻ + NHtBu", "ωB97M-V": 4.22, "PBE0-D3(BJ)": 4.24, "r²SCAN-D4": 4.09, "B2GP-PLYP-D3(BJ)": 4.32, "CCSD(T)": 4.14}, {"member": "e⁻ + AlCl2(NHtBu) → AlCl2⁻ + NHtBu", "ωB97M-V": 1.93, "PBE0-D3(BJ)": 1.86, "r²SCAN-D4": 1.92, "B2GP-PLYP-D3(BJ)": 2.06, "CCSD(T)": 2.01}, {"member": "e⁻ + GaCl2(NHtBu) → GaCl2⁻ + NHtBu", "ωB97M-V": 0.34, "PBE0-D3(BJ)": 0.34, "r²SCAN-D4": 0.27, "B2GP-PLYP-D3(BJ)": 0.51}, {"member": "e⁻ + InCl2(NHtBu) → InCl2⁻ + NHtBu", "ωB97M-V": -0.56, "PBE0-D3(BJ)": -0.63, "r²SCAN-D4": -0.73, "B2GP-PLYP-D3(BJ)": -0.57}, {"member": "e⁻ + SiCl2(NHtBu) → SiCl2⁻ + NHtBu", "ωB97M-V": 1.34, "PBE0-D3(BJ)": 1.33, "r²SCAN-D4": 1.3, "B2GP-PLYP-D3(BJ)": 1.45, "CCSD(T)": 1.39}, {"member": "e⁻ + PCl2(NHtBu) → PCl2⁻ + NHtBu", "ωB97M-V": 1.73, "PBE0-D3(BJ)": 1.71, "r²SCAN-D4": 1.61, "B2GP-PLYP-D3(BJ)": 1.76, "CCSD(T)": 1.7}, {"member": "e⁻ + AsCl2(NHtBu) → AsCl2⁻ + NHtBu", "note": "The methods disagree on the spin of AsCl2⁻: the triplet is lower in r²SCAN-D4, by up to 0.04 eV. The relaxed AsCl2⁻ is taken as the singlet in every method.", "ωB97M-V": 1.05, "PBE0-D3(BJ)": 1.08, "r²SCAN-D4": 1.01, "B2GP-PLYP-D3(BJ)": 1.15, "CCSD(T)": 1.09}, {"member": "e⁻ + SbCl2(NHtBu) → SbCl2⁻ + NHtBu", "note": "The methods disagree on the spin of SbCl2⁻: the triplet is lower in PBE0-D3(BJ) and r²SCAN-D4, by up to 0.10 eV. The relaxed SbCl2⁻ is taken as the singlet in every method.", "ωB97M-V": 0.81, "PBE0-D3(BJ)": 0.83, "r²SCAN-D4": 0.78, "B2GP-PLYP-D3(BJ)": 0.92, "CCSD(T)": 0.87}], "agreement": {"margin": 0.05, "all methods": {"on_each_member's_sign": {"agree": 11, "disagree": 0}, "on_each_pair's_order": {"agree": 52, "disagree": 3}}, "PBE0-D3(BJ) against ωB97M-V": {"on_each_member's_sign": {"agree": 11, "disagree": 0}, "on_each_pair's_order": {"agree": 54, "disagree": 0, "too_close_to_tell": 1}, "mean_difference": 0.00273, "mean_absolute_difference_as_percent_of_the_mean_size": 2.4, "mean_absolute_difference_in_changes_between_members_as_percent_of_their_mean_size": 4.2}, "r²SCAN-D4 against ωB97M-V": {"on_each_member's_sign": {"agree": 11, "disagree": 0}, "on_each_pair's_order": {"agree": 52, "disagree": 2, "too_close_to_tell": 1}, "mean_difference": -0.0482, "mean_absolute_difference_as_percent_of_the_mean_size": 5.8, "mean_absolute_difference_in_changes_between_members_as_percent_of_their_mean_size": 9.0}, "B2GP-PLYP-D3(BJ) against ωB97M-V": {"on_each_member's_sign": {"agree": 11, "disagree": 0}, "on_each_pair's_order": {"agree": 53, "disagree": 0, "too_close_to_tell": 2}, "mean_difference": 0.0836, "mean_absolute_difference_as_percent_of_the_mean_size": 5.3, "mean_absolute_difference_in_changes_between_members_as_percent_of_their_mean_size": 6.1}, "CCSD(T) against ωB97M-V": {"on_each_member's_sign": {"agree": 9, "disagree": 0}, "on_each_pair's_order": {"agree": 34, "disagree": 1, "too_close_to_tell": 1}, "mean_difference": 0.0244, "mean_absolute_difference_as_percent_of_the_mean_size": 4.3, "mean_absolute_difference_in_changes_between_members_as_percent_of_their_mean_size": 11.7}}}]}